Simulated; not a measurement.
{"formula": "Cs4LaI7", "space_group": "C2/m", "property": "orbital make-up of the electronic states", "method": {"name": "r²SCAN+rVV10, with Löwdin's projections of the states", "program": "our DFT code", "known_error": "In our tests on 61 crystals, our DFT code and VASP agreed within 0.05 eV on a centre and 1 point on a share nine times in ten, but another choice of orbitals often changes a share by 10 to 60% of itself, and typically moves a centre by 0.1 eV, or by 0.3 for an early metal's d and 0.7 for a metal's p."}, "notes": ["Our DFT code projects the states on free atoms' orbitals, made orthogonal by Löwdin's method, and our own script averages over energy, so counts and shares are approximate.", "A shell's centre is the mean energy of the middle 80% of its filled states, over all its element's atoms, and its marks are the means around their 10% and 90% points. Its count includes its share of the bonds, so a formally empty shell has one too.", "Energies are from the valence-band top, and states are counted down to −12 eV, or −17 for Cs 5p, La 5d and I 5p. A shell may have gaps between its marks, so its centre is a mean and needn't be a level. Weight in a distant band can pull a mark far out, and the centre too.", "The shares of the highest filled and the lowest empty state are means over any states that are degenerate with them. Those within 0.3 eV can differ, since a flatter band nearby can outweigh that state.", "The rest of the states lies in shells that aren't named, such as most elements' outer s, or in no orbital, as between the atoms. Most metals' empty p shells aren't projected on, so their neighbours' counts and shares take in part of that weight.", "The empty d shell of Cs isn't projected on, so the other atoms' shares take in part of that weight.", "The d shell of La is wide enough to take in part of the neighbours' states, so its weight in the filled states can be too high.", "The f shell of La is empty in the free atom, so its count is mixed in from other states, and its weight in the filled states depends much on the projection.", "r²SCAN puts the empty f levels of La too low, so their share of the lowest empty states can be too high.", "These states are calculated without spin–orbit coupling, which would split Cs 5p and I 5p.", "The remaining notes are on the crystal's structure and ground state.", "The gap of a halide in r²SCAN+rVV10 is typically 25 to 35% too narrow, by our tests.", "With spin–orbit coupling a gap in r²SCAN+rVV10 is usually too narrow, so it needn't be nearer the real one than the gap without."], "caution": "The crystal's structure or ground state is in some doubt; see the notes after the results.", "values": {"filled_shells": {"Cs 5p": {"electrons_per_atom": 6.0, "centre_eV": -7.44, "lower_mark_eV": -7.5, "upper_mark_eV": -7.3}, "La 5d": {"electrons_per_atom": 1.8, "centre_eV": null, "lower_mark_eV": null, "upper_mark_eV": -1.2}, "La 4f": {"electrons_per_atom": 0.2, "centre_eV": -1.13, "lower_mark_eV": -2.6, "upper_mark_eV": -0.3}, "I 5p": {"electrons_per_atom": 5.6, "centre_eV": -1.13, "lower_mark_eV": -2.4, "upper_mark_eV": -0.2}}, "shares_within_0.3_eV_of_the_valence_band_top_percent": {"I 5p": 96, "La 5d": 1, "the rest": 3}, "shares_within_0.3_eV_of_the_conduction_band_bottom_percent": {"La 4f": 82, "La 5d": 13, "I 5p": 2, "the rest": 3}, "shares_of_the_highest_filled_state_percent": {"I 5p": 97, "the rest": 2}, "shares_of_the_lowest_empty_state_percent": {"La 5d": 84, "I 5p": 8, "the rest": 8}}, "structure": {"cell": {"a": 18.94, "b": 6.355, "c": 12.741, "beta": 123.29}, "sites": [["Cs", "4i", 0.2699, 0, 0.6664], ["Cs", "4i", 0.4271, 0, 0.2351], ["La", "2a", 0, 0, 0], ["I", "2b", 0, 0.5, 0], ["I", "4i", 0.0807, 0, 0.288], ["I", "4i", 0.1764, 0, 1.0313], ["I", "4i", 0.3585, 0, 0.4564]], "relaxed_in": "r²SCAN+rVV10", "starting_structure": "a calculated one from the Alexandria database"}, "ground_state": {"method": "r²SCAN+rVV10", "program": "our DFT code", "energy_above_hull_meV_per_atom": 68, "magnetic_order": "none"}, "notes_on_the_results": {"notes": ["Part of La 5d lies far down, among the s bands, which pull its lower mark down to −10.5 eV, and can pull its centre too, which comes out at −2.82 eV, so neither is given as a value.", "The highest energy at which Cs 5p holds most of the states is −7.27 eV, and the next band begins 3.70 eV above that.", "The remaining notes are on the crystal's structure and ground state.", "The crystal's relaxation moved far from the starting structure."]}, "run_times": {"this_property": ["Our DFT code, r²SCAN+rVV10 single point with density of states (12 atoms, 5×5×5 k-mesh, 10×10×10 k-mesh for the density of states): 3.0 min on 16 vCPUs (Intel Xeon)."]}}